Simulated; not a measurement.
{"step": "CHCHCHCCHCHO* + O* → CHCHCHCCHCO* + OH*", "face": "Ir(111)", "about": "Part of a network of reactions for the thermal atomic layer deposition of Ir on itself. The slab was cut from the crystal at rev-vdW-DF2's lattice (a = 3.859 Å), and is 11.1 Å thick, with its lowest 67% of atoms held. In rev-vdW-DF2's tests of this slab with Cl, CO and an adatom, a finer k-mesh than the energies' moved an energy of adsorption by up to 0.02 eV (1.0%), a wider cell (where the site was the same) by 0.05 eV (2.3%), and more held layers by 0.06 eV (2.9%), where the percentages are of those energies' mean size.", "method": "Plane-wave PAW DFT in our DFT code. rev-vdW-DF2 made the structures and vibrations, from starts that learned potentials proposed, and r²SCAN+rVV10, optB88-vdW and RPBE are single points on those structures. optB88-vdW is close kin to rev-vdW-DF2, so their agreement shows little, and RPBE has no dispersion, so it binds large fragments too weakly. A star marks what is adsorbed. Each fragment is alone in its cell on a clean face, where a film that grows is crowded and rough. Energies are electronic, with no zero-point energy unless they say so. The slab is Ir96, with its lowest 64 atoms held, in a cell of 1.03 nm² by 27.5 Å, with a dipole correction. Its k-mesh is 2×2 shifted for structures and 3×3 shifted for energies, which are extrapolated from a Gaussian smearing of 0.2 eV. Each energy had a search for lower electronic states. rev-vdW-DF2's also tested for a magnet, and the other methods have spin only where it found one. Wavenumbers are with the slab held still, so by the reduced mass the stretch of a bond to one of its atoms is too low, by up to about half where that atom is much the lighter. Reactants and products are each at their lowest found, and apart, from runs that aren't among those timed here. Atoms count as bonded within 1.22 times the sum of their covalent radii plus 0.1 Å, and hollows of different stacking aren't told apart.", "search": "The learned potential PET-MAD began 18 scans and 40 guesses with the bonds half made, and refined the lowest, which it also tried at 24 other places. Another learned potential climbed from 32 copies of the lowest tops. DFT tried 3 of the lowest paths, and a lower one may exist. Moves between sites and conformers are taken to be faster than the step. One calculator jumped between all these structures, which is the likely cause of any warning on its trajectory's energy.", "known_errors": ["Against 15 barriers of small molecules on Ru, Rh, Ir and NiAl, derived from measurements (three are those of functionals that match molecular beams, one of them RPBE), the mean absolute error was 0.41 eV (46% of the mean size) in rev-vdW-DF2, 0.50 (55%) in r²SCAN+rVV10, 0.35 (39%) in optB88-vdW and 0.16 (18%) in RPBE. On average rev-vdW-DF2 put the 7 from the gas 0.56 eV (77%) too low, the 5 splittings on the surface 0.29 eV (31%) too low and the 3 recombinations 0.28 eV (22%) too high. In rev-vdW-DF2, 29 differences between them of over 0.2 eV (0.87 on average) were 58% off, and 86% had the right sign. So rev-vdW-DF2 missed our pass mark (0.2 eV and 25%, with differences under 50% off and 85% right in sign). RPBE met it. Trends between faces are barely tested. No measured case had a halogen, a precursor or a large ligand, or was on Mo or a silicide.", "A random 162 steps were searched again on PET-MAD alone, about three times as hard and from another seed. In rev-vdW-DF2 its top was over 0.1 eV lower (about 14% of a typical barrier) in 24, and that much higher in 11. Only 10 of the lower ones were converged saddles that lead to the products, and those were at most 0.5 eV lower.", "As a test of the program alone, VASP made r²SCAN+rVV10 single points on the same structures for 1099 steps of smaller fragments without spin. Its barriers differed from our DFT code's by a mean 0.004 eV (0.6% of their mean size), and by at most 0.03."], "outcome": "The top is a saddle that was converged on DFT's forces, with a negative curvature along its mode. DFT relaxations from its two sides gave the structures before and after it. Those could stop at 0.05 eV/Å, so either may be a shelf and no true minimum.", "top_above_the_reactants_eV": {"rev-vdW-DF2": 1.67, "r²SCAN+rVV10": 1.75, "optB88-vdW": 1.77, "RPBE": 1.83, "range": "0.16 eV, 9% of their mean size (0.10 eV without RPBE)"}, "reaction_energy_eV": {"rev-vdW-DF2": -0.23, "r²SCAN+rVV10": -0.33, "optB88-vdW": -0.16, "RPBE": -0.19, "range": "0.17 eV, 75% of their mean size (0.17 eV without RPBE)", "signs": "agree"}, "rates": {"about": "By transition-state theory, at kT/h over the highest in free energy of the top and the two sides, with no tunnelling, diffusion or count of equivalent paths. Where two fragments meet, a constant is per site, and is to be multiplied by both coverages. The adsorbate's atoms vibrate harmonically on a rigid slab, with imaginary modes and those under 50 cm⁻¹ raised to that, which understates the entropy of what is loosely bound.", "°C": [200, 300, 400], "forward": {"rev-vdW-DF2_zero_point_change_to_the_top_eV": -0.17, "rev-vdW-DF2_prefactor_over_the_top_at_300_°C_per_s": "5.9e+12", "log10_rate_constant_per_s": {"rev-vdW-DF2": [-3.3, -0.4, 1.6], "r²SCAN+rVV10": [-4.2, -1.2, 1.0], "optB88-vdW": [-4.4, -1.4, 0.8], "RPBE": [-5.0, -1.9, 0.4], "range": [1.7, 1.5, 1.2], "range_without_RPBE": [1.1, 1.0, 0.8]}}, "backward": {"rev-vdW-DF2_zero_point_change_to_the_top_eV": -0.16, "rev-vdW-DF2_prefactor_over_the_top_at_300_°C_per_s": "8.0e+12", "log10_rate_constant_per_s": {"rev-vdW-DF2": [-5.7, -2.4, -0.1], "r²SCAN+rVV10": [-7.6, -4.0, -1.4], "optB88-vdW": [-6.0, -2.7, -0.3], "RPBE": [-6.9, -3.4, -0.9], "range": [1.9, 1.6, 1.3], "range_without_RPBE": [1.9, 1.6, 1.3]}}}, "in_rev-vdW-DF2": {"apart": {"CHCHCHCCHCHO*": "C to 2 Ir (×2); C to 1 Ir (×3); O to 1 Ir", "O*": "O to 3 Ir", "CHCHCHCCHCO*": "C to 2 Ir (×3); C to 1 Ir (×3); O to 1 Ir", "OH*": "O to 2 Ir"}, "along_the_path": {"before": {"eV_against_the_top_on_the_structures_mesh": -1.42, "parting_C10–H11_Å": 1.11, "forming_H11–O13_Å": 3.68, "bonded": "C to 2 Ir; C to 1 Ir (×3); C to 3 Ir; O to 1 Ir; O to 3 Ir"}, "top": {"eV_against_the_top_on_the_structures_mesh": 0.0, "parting_C10–H11_Å": 1.5, "forming_H11–O13_Å": 1.12, "bonded": "C to 3 Ir; C to 1 Ir (×4); C to 2 Ir; O to 1 Ir; O to 2 Ir"}, "after": {"eV_against_the_top_on_the_structures_mesh": -1.64, "parting_C10–H11_Å": 2.69, "forming_H11–O13_Å": 0.98, "bonded": "C to 2 Ir; C to 1 Ir (×4); C to 3 Ir; O to 2 Ir"}}, "at_the_top": {"bonds_to_the_slab_Å": {"C1–Ir(s)": [2.02, 2.3, 2.38], "C3–Ir(s)": [2.12], "C5–Ir(s)": [2.22], "C7–Ir(s)": [2.07, 2.23], "C8–Ir(s)": [2.18], "C10–Ir(s)": [2.16], "O12–Ir(s)": [2.07], "O13–Ir(s)": [2.11, 2.12]}, "own_bonds_Å": {"C1–C3": 1.45, "C3–C5": 1.48, "C5–C7": 1.43, "C7–C8": 1.46, "C8–C10": 1.43, "C10–O12": 1.29}, "bader_charge_e": -1.34, "bader_charges_e": {"C1": -0.29, "C3": -0.06, "C5": -0.06, "C7": -0.18, "C8": -0.07, "C10": 0.49, "O12": -0.98, "O13": -0.87}, "work_function_eV": {"clean": 5.75, "with_it": 4.95}, "d_band_centre_of_the_bonded_atoms_when_clean_eV": -2.13, "largest_move_of_a_slab_atom_Å": 0.13, "wavenumbers_cm-1": "838i 173 200 204 242 246 292 329 348 397 403 437 450 492 508 547 556 587 685 745 822 851 888 964 997 1074 1091 1145 1158 1172 1263 1297 1342 1382 1427 2753 2974 2994 3020", "structure_Å": "C1 0.00 0.00 1.57; H2 -0.79 0.60 2.09; C3 0.23 -1.33 2.07; H4 -0.46 -1.76 2.82; C5 1.64 -1.79 2.15; H6 2.29 -1.28 2.87; C7 1.99 -3.11 1.73; C8 3.30 -3.61 2.14; H9 3.97 -2.94 2.68; C10 3.66 -4.99 2.02; H11 5.14 -5.17 2.11; O12 2.88 -6.03 2.04; O13 6.14 -5.40 1.65; Ir(s) -0.30 -1.69 0.05; Ir(s) -1.64 0.69 0.00; Ir(s) 1.14 0.71 0.07; Ir(s) 2.50 -1.66 0.10; Ir(s) 1.09 -4.03 0.12; Ir(s) 3.88 -4.06 0.09; Ir(s) 2.48 -6.44 0.05; Ir(s) 5.32 -6.41 -0.03; Ir(s) 6.63 -4.08 0.08"}}, "run_times": ["a search for a fragment's poses with the learned potential PET-MAD (108 atoms): 887 s on 16 vCPUs (AMD EPYC).", "a search for a step's saddles with the learned potential PET-MAD (109 atoms): 3,063 s on 16 vCPUs (AMD EPYC).", "rev-vdW-DF2 search for a saddle and its ends in our DFT code, with the learned potential PET-MAD choosing the steps, 2 runs (109 atoms): 1,094 to 1,391 s each on 16 vCPUs (AMD EPYC).", "rev-vdW-DF2 relaxation of a slab in our DFT code (96 atoms): 58 s on 16 vCPUs (AMD EPYC).", "rev-vdW-DF2 single point on a slab in our DFT code, with a search for lower electronic states, 3 runs (96 to 109 atoms): 30 to 522 s each on 16 vCPUs (AMD EPYC).", "r²SCAN+rVV10 single point on a slab in our DFT code, with a search for lower electronic states, 2 runs (96 to 109 atoms): 206 to 311 s each on 16 vCPUs (AMD EPYC).", "optB88-vdW single point on a slab in our DFT code, with a search for lower electronic states, 2 runs (96 to 109 atoms): 52 to 105 s each on 16 vCPUs (AMD EPYC).", "RPBE single point on a slab in our DFT code, with a search for lower electronic states, 2 runs (96 to 109 atoms): 39 to 87 s each on 16 vCPUs (AMD EPYC).", "searches for saddles and their ends with a learned potential, and not DFT (109 atoms): 14 s on one shared H100.", "rev-vdW-DF2 force constants of an adsorbate by finite differences in our DFT code, 3 runs (109 atoms): 633 to 909 s each on 16 vCPUs (AMD EPYC)."]}